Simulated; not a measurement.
{"formula": "MgHg4Se5", "space_group": "I-4m2", "property": "surface energy and work function", "of": {"face": "(0 0 1)", "terminations": ["half a plane of Hg, with Se at 1.55 Å, Hg at 3.10 Å, Se at 4.65 Å, Hg at 6.20 Å, Se at 7.74 Å and Hg at 9.29 Å beneath it as cut", "half a plane of Hg, with Se at 1.56 Å and Mg at 2.95 Å beneath it as cut"]}, "method": {"name": "r²SCAN+rVV10 on a slab", "program": "dft", "known_error": "In our r²SCAN tests, work functions were 0.2 eV too low on average and up to 0.7 (37 faces of 16 crystals), and five elements' mean surface energies within 21% of measurement; compounds' are untested."}, "notes": ["The surface stress is rough: in our test on one face of a metal, it went from 0.8 to 1.9 N/m with the mesh and the thickness.", "The cut leaves half of one plane on each side, and a face that ends in a whole plane can have very different values.", "The cut breaks 10.7 Hg–Se (2.66 to 2.67 Å) bonds per nm², for the two new faces together.", "The slab's two sides differ, so its energy and stress are their means, and any pair of numbers is in the order of the terminations.", "The slab is bare and stoichiometric. A learned potential (PET-OMat) chose its cut and starting positions, from which r²SCAN+rVV10 relaxed it, with its middle held. A reconstruction may have been missed, and no other thickness was tried.", "The values leave out spin–orbit coupling."], "caution": "Some of these results are doubtful; see the notes after them.", "values": {"mean_surface_energy_J_per_m2": 0.27, "work_function_eV": null, "mean_tensile_surface_stress_averaged_over_directions_N_per_m": 0.2, "outer_atoms_move_out_from_slab_middle_A": [{"Hg": -1.32}, {"Hg": -1.33}]}, "structure": {"cell": {"a": 4.322, "c": 30.379}, "sites": [["Mg", "2a", 0, 0, 0], ["Hg", "4e", 0, 0, 0.199], ["Hg", "4e", 0, 0, 0.403], ["Se", "2c", 0, 0.5, 0.25], ["Se", "4f", 0, 0.5, 0.0457], ["Se", "4f", 0, 0.5, 0.6481]], "relaxed_in": "r²SCAN+rVV10", "starting_structure": "a calculated one, made by putting other elements into a structure from the Materials Project or the Crystallography Open Database and relaxing it with the learned potential PET-OMat", "slab": {"atoms": 20, "thickness_A": 15.2, "surface_cell": {"a": 6.11, "b": 6.11, "gamma": 90.0}}}, "ground_state": {"method": "r²SCAN+rVV10", "program": "dft", "energy_above_hull_meV_per_atom": 31, "magnetic_order": "none"}, "notes_on_the_results": {"notes": ["The crystal has next to no gap, but the slab has one of 0.78 eV, and its Fermi level is taken at the middle of that. So its levels are unreliable, and aren't given as values.", "Relaxing moves Hg atoms by up to 1.3 Å, so the values are of a face that has rearranged, and may no longer end as it was cut.", "The atoms of so soft a crystal can stay where the learned potential left them, with forces under the limit, so the outer atoms' moves are unsure.", "Another cut of this face gives 0.25 J/m², as the mean of its two sides.", "The remaining notes are on the crystal's structure and ground state.", "The ground state's bands, in r²SCAN+rVV10, touch or overlap only slightly, and that functional can close a real gap."]}, "run_times": {"this_property": ["The learned potential PET-OMat, first guess at the structure, which DFT may not use (10 atoms): 8 s on 4 vCPUs (Intel Xeon).", "The learned potential PET-OMat, screening and relaxations of candidate slabs, 3 runs (at most 112 atoms): from 62 s (1 face) to 6.8 min (14 faces) on 16 vCPUs (AMD EPYC), summing to 9.4 min.", "r²SCAN+rVV10 relaxation in a fixed cell, 6 runs (cell with vacuum): from 44 s (20 atoms, 36 k-points, 5 steps) to 2.6 min (30 atoms, 27 k-points, 6 steps) on 16 vCPUs (AMD EPYC), summing to 12 min.", "r²SCAN+rVV10 single point, 9 runs: from 41 s (20 atoms, 81 k-points, cell with vacuum) to 1.9 min (30 atoms, 52 k-points, cell with vacuum) on 16 vCPUs (AMD EPYC), summing to 14 min.", "r²SCAN+rVV10 single point with band energies, 4 runs (cell with vacuum): from 53 s (20 atoms, 81 k-points, bands at 20 k-points) to 2.8 min (30 atoms, 52 k-points, bands at 24 k-points) on 16 vCPUs (AMD EPYC), summing to 7.1 min.", "Together these used 11 vCPU-hours.", "These runs were for 6 cuts of its faces together."]}}